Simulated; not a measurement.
{"formula": "AlVTe2O8", "space_group": "P2_1/c", "property": "relaxed structure and formation energy", "method": {"name": "r²SCAN+rVV10", "program": "dft", "known_error": "On layered crystals in our tests, it missed measured formation enthalpies by 0.08 eV per atom and volumes by 1.9% on average. Its competing phases and elements may have used any of our builds. Put on one zero, their energies agreed within 0.13 meV per atom in nine of ten, but about one magnetic run in fifty ended in another state."}, "notes": ["A learned potential took the relaxation's first steps, and DFT finished it. No distortion of lower symmetry was looked for, except any that an order of spins or orbitals brings, so the crystal may be unstable against one.", "The values with spin–orbit coupling rest on a further run, with no atom moved. All the others leave it out.", "The hull is built from a list of measured and predicted phases of these elements, in the same method. Most of those were relaxed by a learned potential and then loosely by DFT, which in a few left the potential's cell as it was.", "In our tests the cohesive energies of 22 transition metals missed by 0.4 eV per atom on average, and a compound carries its elements' errors in proportion.", "A label such as Te1 counts that element's sites, in the structure's order.", "The formation energy is relative to fcc Al, bcc V, trigonal Te and O₂ molecules.", "Our list of phases has no other structure of this formula, so none was compared.", "In our tests on thirteen oxides of pentavalent V, the gap in r²SCAN was from 13% narrower than the measured one to 30% wider, and more often wider."], "values": {"formation_energy_eV_per_atom": -2.02, "energy_above_hull_meV_per_atom": 1, "cohesive_energy_eV_per_atom": 5.06, "band_gap_eV": 2.94, "gap_is_direct": false, "least_direct_gap_eV": 2.95, "density_g_per_cm3": 5.04, "volume_Å3_per_atom": 12.67, "magnetic_order": "none", "formation_energy_with_spin_orbit_eV_per_atom": -2.01, "band_gap_with_spin_orbit_eV": 2.93, "least_direct_gap_with_spin_orbit_eV": 2.95, "dimensions_of_bonding": 2, "is_polar": false, "nearest_neighbours_Å": {"V–O": 1.62, "Al–O": 1.81, "Te–O": 1.87}, "neighbours": {"Al": "6 O at 1.81 to 2.02 Å [AlO₆ octahedron, uneven bonds, angles 80 to 99°]", "V": "4 O at 1.62 to 1.81 Å [VO₄ tetrahedron, uneven bonds]", "Te1": "3 O (1 at 1.89, 1 at 1.91 and 1 at 1.92 Å) [TeO₃ trigonal pyramid]", "Te2": "4 O at 1.87 to 2.13 Å", "O1 and O5": "1 Te at 1.87 to 1.89 Å and 1 Al at 1.81 to 1.95 Å (Te–O–Al 133 to 135°)", "O2": "1 V at 1.69 Å and 1 Al at 1.91 Å (V–O–Al 141°)", "O3": "1 Te at 1.94 Å and 2 Al at 1.95 and 2.02 Å", "O4": "1 V at 1.78 Å, 1 Al at 1.90 Å (V–O–Al 123°) and 1 Te at 2.13 Å", "O6": "1 V at 1.81 Å and 1 Te at 1.92 Å (V–O–Te 126°)", "O7": "2 Te at 1.91 and 2.04 Å (124° apart)", "O8": "1 V at 1.62 Å"}, "shortest_distances_of_other_pairs_Å": {"Al–V": 3.23, "Al–Al": 3.6}, "lowest_mixture_of_other_formulas": [{"formula": "VO(TeO3)", "space_group": "P2_1/c", "share_of_atoms": 0.5, "formation_energy_eV_per_atom": -1.921, "structure_is_from": "the Materials Project"}, {"formula": "Al2TeO6", "space_group": "P4_2/mnm", "share_of_atoms": 0.375, "formation_energy_eV_per_atom": -2.453, "structure_is_by_analogy": true}, {"formula": "TeO2", "space_group": "P4_32_12", "share_of_atoms": 0.125, "formation_energy_eV_per_atom": -1.121, "structure_is_from": "the Materials Project"}], "energy_above_that_mixture_meV_per_atom": 1}, "measured": ["Measured at 298 K: a = 7.935 Å, b = 4.841 Å, c = 17.697 Å and β = 112.86° (Bae et al., Inorganic Chemistry, 2016; COD 4344686). The relaxed volume is 2.9% smaller. In the measured cell, the relaxed fractional coordinates put every atom within 0.07 Å of its measured place.", "Measured: band gap 2.9 eV (UV-vis diffuse reflectance).", "Measured: volume 13.05 Å³/atom (298 K, diffraction)."], "structure": {"cell": {"a": 7.846, "b": 4.8, "c": 17.574, "beta": 113.23}, "sites": [["Al", "4e", 0.011, 0.2498, 0.1758], ["V", "4e", 0.2766, 0.2272, 0.4288], ["Te", "4e", 0.205, 0.6723, 0.0675], ["Te", "4e", 0.3339, 0.7373, 0.7796], ["O", "4e", 0.0332, 0.0798, 0.5796], ["O", "4e", 0.0989, 0.0449, 0.9008], ["O", "4e", 0.0991, 0.5689, 0.2501], ["O", "4e", 0.2226, 0.5675, 0.8624], ["O", "4e", 0.2342, 0.0769, 0.2148], ["O", "4e", 0.3335, 0.1094, 0.5336], ["O", "4e", 0.3738, 0.6116, 0.1795], ["O", "4e", 0.4522, 0.1234, 0.9196]], "relaxed_in": "r²SCAN+rVV10", "before_relaxation": {"source": "a measured one from the Crystallography Open Database", "space_group": "P2_1/c", "cell": {"a": 7.935, "b": 4.841, "c": 17.697, "beta": 112.86}, "sites": [["Al", "4e", 0.0121, 0.2488, 0.1756], ["V", "4e", 0.2713, 0.2241, 0.4285], ["Te", "4e", 0.2065, 0.6642, 0.0697], ["Te", "4e", 0.3295, 0.7344, 0.7791], ["O", "4e", 0.0339, 0.0806, 0.5798], ["O", "4e", 0.0967, 0.0465, 0.9007], ["O", "4e", 0.0995, 0.5707, 0.2507], ["O", "4e", 0.2224, 0.5689, 0.8616], ["O", "4e", 0.2324, 0.0759, 0.2144], ["O", "4e", 0.3317, 0.1088, 0.534], ["O", "4e", 0.3723, 0.6117, 0.1797], ["O", "4e", 0.4444, 0.1263, 0.9202]]}}, "notes_on_the_results": {"notes": ["Through its 6 O, Al shares an edge with 1 Te, and corners with 2 Al (Al–O–Al 130°), 2 V and 3 Te. Through its 4 O, V shares corners with 2 Al and 2 Te. Through its 3 O, Te1 shares corners with 1 Al, 1 V and 1 Te (Te–O–Te 124°). Through its 4 O, Te2 shares an edge with 1 Al, and corners with 2 Al, 1 V and 1 Te (Te–O–Te 124°).", "The strongest bonds, judged by their lengths, form layers, and the shortest contact between those is Te–O at 2.70 Å.", "The relaxed crystal is itself among the listed phases, one from the Materials Project, and the Materials Project or the COD lists a sample in its space group.", "No moments survive from a start with parallel spins.", "The band gap is indirect, from a point near k = (0, 0.29, 0) to the zone-boundary point k = (0.5, 0, −0.5). The least direct gap lies at a point near k = (0.47, 0, −0.58). Here k is in the reciprocal axes of the conventional cell."]}, "run_times": {"relaxation_and_ground_state": ["The learned potential PET-OMat, first guess at the structure, which DFT may not use (48 atoms): 19 s on 4 vCPUs (AMD EPYC).", "r²SCAN+rVV10 single point, 2 runs (48 atoms): 13 s (12 k-points) and 16 s (16 k-points, spin-polarised) on 16 vCPUs (AMD EPYC).", "r²SCAN+rVV10 relaxation, 2 runs (48 atoms): 21 s (70 k-points, 2 steps) and 44 s (16 k-points, 10 steps) on 16 vCPUs.", "r²SCAN+rVV10 single point with band energies, 3 runs (48 atoms, 18 k-points): from 24 s (bands at 33 k-points) to 29 s (bands at 53 k-points) on 16 vCPUs, summing to 81 s.", "r²SCAN+rVV10+SOC single point with band energies (48 atoms, 12 k-points, bands at 17 k-points): 39 s on 16 vCPUs (Intel Xeon).", "Together these used 58 vCPU-minutes."]}}